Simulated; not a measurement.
{"series": "XPS shifts: perfect cells of amorphous In–Ga–Zn oxides with Ga:Zn = 1:3", "what_changes": "In's share of the cations, and the rate of cooling where the members' names differ in it", "about": "These values are gathered from the members' own records, and the series may have further members that aren't given here. A pair of members is compared in the methods that have both. The methods disagree on it if two put it in opposite orders, each by more than any stated margin, and it's otherwise too close to tell if one is within that margin. Signs are counted likewise. A percentage is null where the mean size is within the margin. Agreement between methods doesn't show that they're right.", "quantities": [{"quantity": "the standard deviation over a film of the Ga 2p shift of an atom drawn at random, with the hole, in eV", "methods_and_checks": ["Plane-wave PAW DFT in VASP 6.6.1, with the potentials In_d, Ga_d_GW, Zn, O and H, at 450 eV, in a periodic amorphous cell of about 72 metal atoms, made self-consistent at the one k-point (¼, ¼, ¼). Each run begins with a rough one in PBEsol, which in a charged cell gives a BRMIX warning, as it starts from neutral atoms. Every run is a single point at a structure that r²SCAN relaxed in our DFT code, in a cell that a learned potential had quenched. r²SCAN and LAK are meta-GGAs, and HSE06 is a screened hybrid. A shift is a core electron's binding energy, as XPS sees it, less its element's mean in the perfect cell. An initial-state shift has no hole, and is that of the depth of r²SCAN's 1s level, for the metals too. A shift with the hole comes from the cost in total energy of taking an electron from one atom's O 1s, In 3d, Ga 2p or Zn 2p shell and out of the cell, while the valence electrons relax, without spin, and the atoms and the other core electrons are held. That cost less the 1s level's depth is set against its mean over eight O, or two atoms of that metal, drawn at random from the perfect cell, and the difference is added to the initial-state shift. So a cell's drawn atoms of one element have the same mean shift in every method, and the methods' agreement on the metals is partly by construction. The crystals were relaxed in r²SCAN in VASP, and then run likewise. In, Ga and Zn count as bonded to O within 2.65, 2.35 and 2.5 Å, and to H within 2.45, 2.2 and 2.25, and H to O within 1.3. An initial-state shift can have the wrong sign beside a defect: in our first 450 or so defects, r²SCAN's hole added 0.4 to 1.0 eV at a hydroxyl, and took 0.3 to 1.0 eV from a metal with trapped electrons, 0.2 ± 0.1 from a hydride's metal and 0.1 ± 0.2 from an O beside a vacancy. Beside a charged defect that was alone, with no free carriers, the shifts would be roughly 0.2 eV higher for each positive charge and lower for each negative one, which can be 100% of them, and that isn't added. The few drawn atoms leave the zero of the shifts with a hole unsure by about 0.04 eV, or 8% of a shift of 0.5 eV. In five defects' cells, a cutoff of 600 eV or four k-points moved r²SCAN's shifts by at most 0.01 eV, or 2% of their mean size. Between gases, such shifts were within about 5% of those of PySCF with all electrons, though each metal had only two or three gases. No larger cell was tried, and no second code has repeated a film. Against hydroxyls' measured O 1s shifts in eight crystalline hydroxides and oxyhydroxides, r²SCAN's were 14% (0.16 eV) off on average, mostly too small, which passes our bar of 25%. LAK's and HSE06's were 12% off. In amorphous InGaZnO₄, ZnGa₂O₄ and ZnAl₂O₄, seven separations of O 1s from a metal's line, less the same in that metal's own oxide, were 92% (0.23 eV) off in r²SCAN, which misses that bar, though the sources themselves scatter by 0.1 to 0.3 eV. The shifts of metal–metal bonds in GaSe and InSe had the right sign and were 33% too small, but are too few for a test. No shift at a vacancy or a hydride was checked. The methods share their atoms, so they can agree on a difference that is only the sample's scatter."], "members": [{"member": "In:Ga:Zn = 2:1:3, cooled at 10 K/ps", "note": "Over 14 values, with a standard error of about 0.04.", "r²SCAN": 0.2, "LAK": 0.2, "HSE06": 0.21}, {"member": "In:Ga:Zn = 5:1:3, cooled at 10 K/ps", "note": "Over 12 values, with a standard error of about 0.05.", "r²SCAN": 0.25, "LAK": 0.26, "HSE06": 0.26}], "agreement": {"margin": 0.07, "all methods": {"on_each_member's_sign": {"agree": 2, "disagree": 0}, "on_each_pair's_order": {"agree": 0, "disagree": 0, "too_close_to_tell": 1}}, "LAK against r²SCAN": {"on_each_member's_sign": {"agree": 2, "disagree": 0}, "on_each_pair's_order": {"agree": 0, "disagree": 0, "too_close_to_tell": 1}, "mean_difference": 0.005, "mean_absolute_difference_as_percent_of_the_mean_size": 2.2, "mean_absolute_difference_in_changes_between_members_as_percent_of_their_mean_size": null}, "HSE06 against r²SCAN": {"on_each_member's_sign": {"agree": 2, "disagree": 0}, "on_each_pair's_order": {"agree": 0, "disagree": 0, "too_close_to_tell": 1}, "mean_difference": 0.01, "mean_absolute_difference_as_percent_of_the_mean_size": 4.4, "mean_absolute_difference_in_changes_between_members_as_percent_of_their_mean_size": null}}}, {"quantity": "the standard deviation over a film of the In 3d shift of an atom drawn at random, with the hole, in eV", "methods_and_checks": ["Plane-wave PAW DFT in VASP 6.6.1, with the potentials In_d, Ga_d_GW, Zn, O and H, at 450 eV, in a periodic amorphous cell of about 72 metal atoms, made self-consistent at the one k-point (¼, ¼, ¼). Each run begins with a rough one in PBEsol, which in a charged cell gives a BRMIX warning, as it starts from neutral atoms. Every run is a single point at a structure that r²SCAN relaxed in our DFT code, in a cell that a learned potential had quenched. r²SCAN and LAK are meta-GGAs, and HSE06 is a screened hybrid. A shift is a core electron's binding energy, as XPS sees it, less its element's mean in the perfect cell. An initial-state shift has no hole, and is that of the depth of r²SCAN's 1s level, for the metals too. A shift with the hole comes from the cost in total energy of taking an electron from one atom's O 1s, In 3d, Ga 2p or Zn 2p shell and out of the cell, while the valence electrons relax, without spin, and the atoms and the other core electrons are held. That cost less the 1s level's depth is set against its mean over eight O, or two atoms of that metal, drawn at random from the perfect cell, and the difference is added to the initial-state shift. So a cell's drawn atoms of one element have the same mean shift in every method, and the methods' agreement on the metals is partly by construction. The crystals were relaxed in r²SCAN in VASP, and then run likewise. In, Ga and Zn count as bonded to O within 2.65, 2.35 and 2.5 Å, and to H within 2.45, 2.2 and 2.25, and H to O within 1.3. An initial-state shift can have the wrong sign beside a defect: in our first 450 or so defects, r²SCAN's hole added 0.4 to 1.0 eV at a hydroxyl, and took 0.3 to 1.0 eV from a metal with trapped electrons, 0.2 ± 0.1 from a hydride's metal and 0.1 ± 0.2 from an O beside a vacancy. Beside a charged defect that was alone, with no free carriers, the shifts would be roughly 0.2 eV higher for each positive charge and lower for each negative one, which can be 100% of them, and that isn't added. The few drawn atoms leave the zero of the shifts with a hole unsure by about 0.04 eV, or 8% of a shift of 0.5 eV. In five defects' cells, a cutoff of 600 eV or four k-points moved r²SCAN's shifts by at most 0.01 eV, or 2% of their mean size. Between gases, such shifts were within about 5% of those of PySCF with all electrons, though each metal had only two or three gases. No larger cell was tried, and no second code has repeated a film. Against hydroxyls' measured O 1s shifts in eight crystalline hydroxides and oxyhydroxides, r²SCAN's were 14% (0.16 eV) off on average, mostly too small, which passes our bar of 25%. LAK's and HSE06's were 12% off. In amorphous InGaZnO₄, ZnGa₂O₄ and ZnAl₂O₄, seven separations of O 1s from a metal's line, less the same in that metal's own oxide, were 92% (0.23 eV) off in r²SCAN, which misses that bar, though the sources themselves scatter by 0.1 to 0.3 eV. The shifts of metal–metal bonds in GaSe and InSe had the right sign and were 33% too small, but are too few for a test. No shift at a vacancy or a hydride was checked. The methods share their atoms, so they can agree on a difference that is only the sample's scatter."], "members": [{"member": "In:Ga:Zn = 2:1:3, cooled at 10 K/ps", "note": "Over 14 values, with a standard error of about 0.06.", "r²SCAN": 0.29, "LAK": 0.29, "HSE06": 0.3}, {"member": "In:Ga:Zn = 5:1:3, cooled at 10 K/ps", "note": "Over 12 values, with a standard error of about 0.04.", "r²SCAN": 0.21, "LAK": 0.22, "HSE06": 0.22}], "agreement": {"margin": 0.08, "all methods": {"on_each_member's_sign": {"agree": 2, "disagree": 0}, "on_each_pair's_order": {"agree": 0, "disagree": 0, "too_close_to_tell": 1}}, "LAK against r²SCAN": {"on_each_member's_sign": {"agree": 2, "disagree": 0}, "on_each_pair's_order": {"agree": 0, "disagree": 0, "too_close_to_tell": 1}, "mean_difference": 0.005, "mean_absolute_difference_as_percent_of_the_mean_size": 2.0, "mean_absolute_difference_in_changes_between_members_as_percent_of_their_mean_size": null}, "HSE06 against r²SCAN": {"on_each_member's_sign": {"agree": 2, "disagree": 0}, "on_each_pair's_order": {"agree": 0, "disagree": 0, "too_close_to_tell": 1}, "mean_difference": 0.01, "mean_absolute_difference_as_percent_of_the_mean_size": 4.0, "mean_absolute_difference_in_changes_between_members_as_percent_of_their_mean_size": null}}}, {"quantity": "the standard deviation over a film of the O 1s shift of an atom drawn at random, with the hole, in eV", "methods_and_checks": ["Plane-wave PAW DFT in VASP 6.6.1, with the potentials In_d, Ga_d_GW, Zn, O and H, at 450 eV, in a periodic amorphous cell of about 72 metal atoms, made self-consistent at the one k-point (¼, ¼, ¼). Each run begins with a rough one in PBEsol, which in a charged cell gives a BRMIX warning, as it starts from neutral atoms. Every run is a single point at a structure that r²SCAN relaxed in our DFT code, in a cell that a learned potential had quenched. r²SCAN and LAK are meta-GGAs, and HSE06 is a screened hybrid. A shift is a core electron's binding energy, as XPS sees it, less its element's mean in the perfect cell. An initial-state shift has no hole, and is that of the depth of r²SCAN's 1s level, for the metals too. A shift with the hole comes from the cost in total energy of taking an electron from one atom's O 1s, In 3d, Ga 2p or Zn 2p shell and out of the cell, while the valence electrons relax, without spin, and the atoms and the other core electrons are held. That cost less the 1s level's depth is set against its mean over eight O, or two atoms of that metal, drawn at random from the perfect cell, and the difference is added to the initial-state shift. So a cell's drawn atoms of one element have the same mean shift in every method, and the methods' agreement on the metals is partly by construction. The crystals were relaxed in r²SCAN in VASP, and then run likewise. In, Ga and Zn count as bonded to O within 2.65, 2.35 and 2.5 Å, and to H within 2.45, 2.2 and 2.25, and H to O within 1.3. An initial-state shift can have the wrong sign beside a defect: in our first 450 or so defects, r²SCAN's hole added 0.4 to 1.0 eV at a hydroxyl, and took 0.3 to 1.0 eV from a metal with trapped electrons, 0.2 ± 0.1 from a hydride's metal and 0.1 ± 0.2 from an O beside a vacancy. Beside a charged defect that was alone, with no free carriers, the shifts would be roughly 0.2 eV higher for each positive charge and lower for each negative one, which can be 100% of them, and that isn't added. The few drawn atoms leave the zero of the shifts with a hole unsure by about 0.04 eV, or 8% of a shift of 0.5 eV. In five defects' cells, a cutoff of 600 eV or four k-points moved r²SCAN's shifts by at most 0.01 eV, or 2% of their mean size. Between gases, such shifts were within about 5% of those of PySCF with all electrons, though each metal had only two or three gases. No larger cell was tried, and no second code has repeated a film. Against hydroxyls' measured O 1s shifts in eight crystalline hydroxides and oxyhydroxides, r²SCAN's were 14% (0.16 eV) off on average, mostly too small, which passes our bar of 25%. LAK's and HSE06's were 12% off. In amorphous InGaZnO₄, ZnGa₂O₄ and ZnAl₂O₄, seven separations of O 1s from a metal's line, less the same in that metal's own oxide, were 92% (0.23 eV) off in r²SCAN, which misses that bar, though the sources themselves scatter by 0.1 to 0.3 eV. The shifts of metal–metal bonds in GaSe and InSe had the right sign and were 33% too small, but are too few for a test. No shift at a vacancy or a hydride was checked. The methods share their atoms, so they can agree on a difference that is only the sample's scatter."], "members": [{"member": "In:Ga:Zn = 2:1:3, cooled at 10 K/ps", "note": "Over 56 values, with a standard error of about 0.04.", "r²SCAN": 0.4, "LAK": 0.41, "HSE06": 0.42}, {"member": "In:Ga:Zn = 5:1:3, cooled at 10 K/ps", "note": "Over 48 values, with a standard error of about 0.04.", "r²SCAN": 0.35, "LAK": 0.36, "HSE06": 0.36}], "agreement": {"margin": 0.05, "all methods": {"on_each_member's_sign": {"agree": 2, "disagree": 0}, "on_each_pair's_order": {"agree": 0, "disagree": 0, "too_close_to_tell": 1}}, "LAK against r²SCAN": {"on_each_member's_sign": {"agree": 2, "disagree": 0}, "on_each_pair's_order": {"agree": 0, "disagree": 0, "too_close_to_tell": 1}, "mean_difference": 0.01, "mean_absolute_difference_as_percent_of_the_mean_size": 2.7, "mean_absolute_difference_in_changes_between_members_as_percent_of_their_mean_size": 0.0}, "HSE06 against r²SCAN": {"on_each_member's_sign": {"agree": 2, "disagree": 0}, "on_each_pair's_order": {"agree": 0, "disagree": 0, "too_close_to_tell": 1}, "mean_difference": 0.015, "mean_absolute_difference_as_percent_of_the_mean_size": 4.0, "mean_absolute_difference_in_changes_between_members_as_percent_of_their_mean_size": 20.0}}}, {"quantity": "the standard deviation over a film of the Zn 2p shift of an atom drawn at random, with the hole, in eV", "methods_and_checks": ["Plane-wave PAW DFT in VASP 6.6.1, with the potentials In_d, Ga_d_GW, Zn, O and H, at 450 eV, in a periodic amorphous cell of about 72 metal atoms, made self-consistent at the one k-point (¼, ¼, ¼). Each run begins with a rough one in PBEsol, which in a charged cell gives a BRMIX warning, as it starts from neutral atoms. Every run is a single point at a structure that r²SCAN relaxed in our DFT code, in a cell that a learned potential had quenched. r²SCAN and LAK are meta-GGAs, and HSE06 is a screened hybrid. A shift is a core electron's binding energy, as XPS sees it, less its element's mean in the perfect cell. An initial-state shift has no hole, and is that of the depth of r²SCAN's 1s level, for the metals too. A shift with the hole comes from the cost in total energy of taking an electron from one atom's O 1s, In 3d, Ga 2p or Zn 2p shell and out of the cell, while the valence electrons relax, without spin, and the atoms and the other core electrons are held. That cost less the 1s level's depth is set against its mean over eight O, or two atoms of that metal, drawn at random from the perfect cell, and the difference is added to the initial-state shift. So a cell's drawn atoms of one element have the same mean shift in every method, and the methods' agreement on the metals is partly by construction. The crystals were relaxed in r²SCAN in VASP, and then run likewise. In, Ga and Zn count as bonded to O within 2.65, 2.35 and 2.5 Å, and to H within 2.45, 2.2 and 2.25, and H to O within 1.3. An initial-state shift can have the wrong sign beside a defect: in our first 450 or so defects, r²SCAN's hole added 0.4 to 1.0 eV at a hydroxyl, and took 0.3 to 1.0 eV from a metal with trapped electrons, 0.2 ± 0.1 from a hydride's metal and 0.1 ± 0.2 from an O beside a vacancy. Beside a charged defect that was alone, with no free carriers, the shifts would be roughly 0.2 eV higher for each positive charge and lower for each negative one, which can be 100% of them, and that isn't added. The few drawn atoms leave the zero of the shifts with a hole unsure by about 0.04 eV, or 8% of a shift of 0.5 eV. In five defects' cells, a cutoff of 600 eV or four k-points moved r²SCAN's shifts by at most 0.01 eV, or 2% of their mean size. Between gases, such shifts were within about 5% of those of PySCF with all electrons, though each metal had only two or three gases. No larger cell was tried, and no second code has repeated a film. Against hydroxyls' measured O 1s shifts in eight crystalline hydroxides and oxyhydroxides, r²SCAN's were 14% (0.16 eV) off on average, mostly too small, which passes our bar of 25%. LAK's and HSE06's were 12% off. In amorphous InGaZnO₄, ZnGa₂O₄ and ZnAl₂O₄, seven separations of O 1s from a metal's line, less the same in that metal's own oxide, were 92% (0.23 eV) off in r²SCAN, which misses that bar, though the sources themselves scatter by 0.1 to 0.3 eV. The shifts of metal–metal bonds in GaSe and InSe had the right sign and were 33% too small, but are too few for a test. No shift at a vacancy or a hydride was checked. The methods share their atoms, so they can agree on a difference that is only the sample's scatter."], "members": [{"member": "In:Ga:Zn = 2:1:3, cooled at 10 K/ps", "note": "Over 14 values, with a standard error of about 0.06.", "r²SCAN": 0.29, "LAK": 0.3, "HSE06": 0.3}, {"member": "In:Ga:Zn = 5:1:3, cooled at 10 K/ps", "note": "Over 12 values, with a standard error of about 0.05.", "r²SCAN": 0.25, "LAK": 0.25, "HSE06": 0.26}], "agreement": {"margin": 0.08, "all methods": {"on_each_member's_sign": {"agree": 2, "disagree": 0}, "on_each_pair's_order": {"agree": 0, "disagree": 0, "too_close_to_tell": 1}}, "LAK against r²SCAN": {"on_each_member's_sign": {"agree": 2, "disagree": 0}, "on_each_pair's_order": {"agree": 0, "disagree": 0, "too_close_to_tell": 1}, "mean_difference": 0.005, "mean_absolute_difference_as_percent_of_the_mean_size": 1.9, "mean_absolute_difference_in_changes_between_members_as_percent_of_their_mean_size": null}, "HSE06 against r²SCAN": {"on_each_member's_sign": {"agree": 2, "disagree": 0}, "on_each_pair's_order": {"agree": 0, "disagree": 0, "too_close_to_tell": 1}, "mean_difference": 0.01, "mean_absolute_difference_as_percent_of_the_mean_size": 3.7, "mean_absolute_difference_in_changes_between_members_as_percent_of_their_mean_size": null}}}, {"quantity": "the mean over a film of the binding energy of O 1s less Ga 2p's, less the same in crystalline β-Ga₂O₃, in eV", "methods_and_checks": ["Plane-wave PAW DFT in VASP 6.6.1, with the potentials In_d, Ga_d_GW, Zn, O and H, at 450 eV, in a periodic amorphous cell of about 72 metal atoms, made self-consistent at the one k-point (¼, ¼, ¼). Each run begins with a rough one in PBEsol, which in a charged cell gives a BRMIX warning, as it starts from neutral atoms. Every run is a single point at a structure that r²SCAN relaxed in our DFT code, in a cell that a learned potential had quenched. r²SCAN and LAK are meta-GGAs, and HSE06 is a screened hybrid. A shift is a core electron's binding energy, as XPS sees it, less its element's mean in the perfect cell. An initial-state shift has no hole, and is that of the depth of r²SCAN's 1s level, for the metals too. A shift with the hole comes from the cost in total energy of taking an electron from one atom's O 1s, In 3d, Ga 2p or Zn 2p shell and out of the cell, while the valence electrons relax, without spin, and the atoms and the other core electrons are held. That cost less the 1s level's depth is set against its mean over eight O, or two atoms of that metal, drawn at random from the perfect cell, and the difference is added to the initial-state shift. So a cell's drawn atoms of one element have the same mean shift in every method, and the methods' agreement on the metals is partly by construction. The crystals were relaxed in r²SCAN in VASP, and then run likewise. In, Ga and Zn count as bonded to O within 2.65, 2.35 and 2.5 Å, and to H within 2.45, 2.2 and 2.25, and H to O within 1.3. An initial-state shift can have the wrong sign beside a defect: in our first 450 or so defects, r²SCAN's hole added 0.4 to 1.0 eV at a hydroxyl, and took 0.3 to 1.0 eV from a metal with trapped electrons, 0.2 ± 0.1 from a hydride's metal and 0.1 ± 0.2 from an O beside a vacancy. Beside a charged defect that was alone, with no free carriers, the shifts would be roughly 0.2 eV higher for each positive charge and lower for each negative one, which can be 100% of them, and that isn't added. The few drawn atoms leave the zero of the shifts with a hole unsure by about 0.04 eV, or 8% of a shift of 0.5 eV. In five defects' cells, a cutoff of 600 eV or four k-points moved r²SCAN's shifts by at most 0.01 eV, or 2% of their mean size. Between gases, such shifts were within about 5% of those of PySCF with all electrons, though each metal had only two or three gases. No larger cell was tried, and no second code has repeated a film. Against hydroxyls' measured O 1s shifts in eight crystalline hydroxides and oxyhydroxides, r²SCAN's were 14% (0.16 eV) off on average, mostly too small, which passes our bar of 25%. LAK's and HSE06's were 12% off. In amorphous InGaZnO₄, ZnGa₂O₄ and ZnAl₂O₄, seven separations of O 1s from a metal's line, less the same in that metal's own oxide, were 92% (0.23 eV) off in r²SCAN, which misses that bar, though the sources themselves scatter by 0.1 to 0.3 eV. The shifts of metal–metal bonds in GaSe and InSe had the right sign and were 33% too small, but are too few for a test. No shift at a vacancy or a hydride was checked. The methods share their atoms, so they can agree on a difference that is only the sample's scatter."], "members": [{"member": "In:Ga:Zn = 2:1:3, cooled at 10 K/ps", "note": "Over 7 values, with a standard error of about 0.05.", "r²SCAN": -0.36, "LAK": -0.36, "HSE06": -0.37}, {"member": "In:Ga:Zn = 5:1:3, cooled at 10 K/ps", "note": "Over 6 values, with a standard error of about 0.05.", "r²SCAN": -0.39, "LAK": -0.38, "HSE06": -0.39}], "agreement": {"margin": 0.07, "all methods": {"on_each_member's_sign": {"agree": 2, "disagree": 0}, "on_each_pair's_order": {"agree": 0, "disagree": 0, "too_close_to_tell": 1}}, "LAK against r²SCAN": {"on_each_member's_sign": {"agree": 2, "disagree": 0}, "on_each_pair's_order": {"agree": 0, "disagree": 0, "too_close_to_tell": 1}, "mean_difference": 0.005, "mean_absolute_difference_as_percent_of_the_mean_size": 1.3, "mean_absolute_difference_in_changes_between_members_as_percent_of_their_mean_size": null}, "HSE06 against r²SCAN": {"on_each_member's_sign": {"agree": 2, "disagree": 0}, "on_each_pair's_order": {"agree": 0, "disagree": 0, "too_close_to_tell": 1}, "mean_difference": -0.005, "mean_absolute_difference_as_percent_of_the_mean_size": 1.3, "mean_absolute_difference_in_changes_between_members_as_percent_of_their_mean_size": null}}}, {"quantity": "the mean over a film of the binding energy of O 1s less In 3d's, less the same in crystalline In₂O₃, in eV", "methods_and_checks": ["Plane-wave PAW DFT in VASP 6.6.1, with the potentials In_d, Ga_d_GW, Zn, O and H, at 450 eV, in a periodic amorphous cell of about 72 metal atoms, made self-consistent at the one k-point (¼, ¼, ¼). Each run begins with a rough one in PBEsol, which in a charged cell gives a BRMIX warning, as it starts from neutral atoms. Every run is a single point at a structure that r²SCAN relaxed in our DFT code, in a cell that a learned potential had quenched. r²SCAN and LAK are meta-GGAs, and HSE06 is a screened hybrid. A shift is a core electron's binding energy, as XPS sees it, less its element's mean in the perfect cell. An initial-state shift has no hole, and is that of the depth of r²SCAN's 1s level, for the metals too. A shift with the hole comes from the cost in total energy of taking an electron from one atom's O 1s, In 3d, Ga 2p or Zn 2p shell and out of the cell, while the valence electrons relax, without spin, and the atoms and the other core electrons are held. That cost less the 1s level's depth is set against its mean over eight O, or two atoms of that metal, drawn at random from the perfect cell, and the difference is added to the initial-state shift. So a cell's drawn atoms of one element have the same mean shift in every method, and the methods' agreement on the metals is partly by construction. The crystals were relaxed in r²SCAN in VASP, and then run likewise. In, Ga and Zn count as bonded to O within 2.65, 2.35 and 2.5 Å, and to H within 2.45, 2.2 and 2.25, and H to O within 1.3. An initial-state shift can have the wrong sign beside a defect: in our first 450 or so defects, r²SCAN's hole added 0.4 to 1.0 eV at a hydroxyl, and took 0.3 to 1.0 eV from a metal with trapped electrons, 0.2 ± 0.1 from a hydride's metal and 0.1 ± 0.2 from an O beside a vacancy. Beside a charged defect that was alone, with no free carriers, the shifts would be roughly 0.2 eV higher for each positive charge and lower for each negative one, which can be 100% of them, and that isn't added. The few drawn atoms leave the zero of the shifts with a hole unsure by about 0.04 eV, or 8% of a shift of 0.5 eV. In five defects' cells, a cutoff of 600 eV or four k-points moved r²SCAN's shifts by at most 0.01 eV, or 2% of their mean size. Between gases, such shifts were within about 5% of those of PySCF with all electrons, though each metal had only two or three gases. No larger cell was tried, and no second code has repeated a film. Against hydroxyls' measured O 1s shifts in eight crystalline hydroxides and oxyhydroxides, r²SCAN's were 14% (0.16 eV) off on average, mostly too small, which passes our bar of 25%. LAK's and HSE06's were 12% off. In amorphous InGaZnO₄, ZnGa₂O₄ and ZnAl₂O₄, seven separations of O 1s from a metal's line, less the same in that metal's own oxide, were 92% (0.23 eV) off in r²SCAN, which misses that bar, though the sources themselves scatter by 0.1 to 0.3 eV. The shifts of metal–metal bonds in GaSe and InSe had the right sign and were 33% too small, but are too few for a test. No shift at a vacancy or a hydride was checked. The methods share their atoms, so they can agree on a difference that is only the sample's scatter."], "members": [{"member": "In:Ga:Zn = 2:1:3, cooled at 10 K/ps", "note": "Over 7 values, with a standard error of about 0.03.", "r²SCAN": 0.05, "LAK": 0.04, "HSE06": 0.02}, {"member": "In:Ga:Zn = 5:1:3, cooled at 10 K/ps", "note": "Over 6 values, with a standard error of about 0.02.", "r²SCAN": 0.01, "LAK": 0.0, "HSE06": -0.02}], "agreement": {"margin": 0.04, "all methods": {"on_each_member's_sign": {"agree": 0, "disagree": 0, "too_close_to_tell": 2}, "on_each_pair's_order": {"agree": 0, "disagree": 0, "too_close_to_tell": 1}}, "LAK against r²SCAN": {"on_each_member's_sign": {"agree": 0, "disagree": 0, "too_close_to_tell": 2}, "on_each_pair's_order": {"agree": 0, "disagree": 0, "too_close_to_tell": 1}, "mean_difference": -0.01, "mean_absolute_difference_as_percent_of_the_mean_size": null, "mean_absolute_difference_in_changes_between_members_as_percent_of_their_mean_size": null}, "HSE06 against r²SCAN": {"on_each_member's_sign": {"agree": 0, "disagree": 0, "too_close_to_tell": 2}, "on_each_pair's_order": {"agree": 0, "disagree": 0, "too_close_to_tell": 1}, "mean_difference": -0.03, "mean_absolute_difference_as_percent_of_the_mean_size": null, "mean_absolute_difference_in_changes_between_members_as_percent_of_their_mean_size": null}}}, {"quantity": "the mean over a film of the binding energy of O 1s less Zn 2p's, less the same in crystalline ZnO, in eV", "methods_and_checks": ["Plane-wave PAW DFT in VASP 6.6.1, with the potentials In_d, Ga_d_GW, Zn, O and H, at 450 eV, in a periodic amorphous cell of about 72 metal atoms, made self-consistent at the one k-point (¼, ¼, ¼). Each run begins with a rough one in PBEsol, which in a charged cell gives a BRMIX warning, as it starts from neutral atoms. Every run is a single point at a structure that r²SCAN relaxed in our DFT code, in a cell that a learned potential had quenched. r²SCAN and LAK are meta-GGAs, and HSE06 is a screened hybrid. A shift is a core electron's binding energy, as XPS sees it, less its element's mean in the perfect cell. An initial-state shift has no hole, and is that of the depth of r²SCAN's 1s level, for the metals too. A shift with the hole comes from the cost in total energy of taking an electron from one atom's O 1s, In 3d, Ga 2p or Zn 2p shell and out of the cell, while the valence electrons relax, without spin, and the atoms and the other core electrons are held. That cost less the 1s level's depth is set against its mean over eight O, or two atoms of that metal, drawn at random from the perfect cell, and the difference is added to the initial-state shift. So a cell's drawn atoms of one element have the same mean shift in every method, and the methods' agreement on the metals is partly by construction. The crystals were relaxed in r²SCAN in VASP, and then run likewise. In, Ga and Zn count as bonded to O within 2.65, 2.35 and 2.5 Å, and to H within 2.45, 2.2 and 2.25, and H to O within 1.3. An initial-state shift can have the wrong sign beside a defect: in our first 450 or so defects, r²SCAN's hole added 0.4 to 1.0 eV at a hydroxyl, and took 0.3 to 1.0 eV from a metal with trapped electrons, 0.2 ± 0.1 from a hydride's metal and 0.1 ± 0.2 from an O beside a vacancy. Beside a charged defect that was alone, with no free carriers, the shifts would be roughly 0.2 eV higher for each positive charge and lower for each negative one, which can be 100% of them, and that isn't added. The few drawn atoms leave the zero of the shifts with a hole unsure by about 0.04 eV, or 8% of a shift of 0.5 eV. In five defects' cells, a cutoff of 600 eV or four k-points moved r²SCAN's shifts by at most 0.01 eV, or 2% of their mean size. Between gases, such shifts were within about 5% of those of PySCF with all electrons, though each metal had only two or three gases. No larger cell was tried, and no second code has repeated a film. Against hydroxyls' measured O 1s shifts in eight crystalline hydroxides and oxyhydroxides, r²SCAN's were 14% (0.16 eV) off on average, mostly too small, which passes our bar of 25%. LAK's and HSE06's were 12% off. In amorphous InGaZnO₄, ZnGa₂O₄ and ZnAl₂O₄, seven separations of O 1s from a metal's line, less the same in that metal's own oxide, were 92% (0.23 eV) off in r²SCAN, which misses that bar, though the sources themselves scatter by 0.1 to 0.3 eV. The shifts of metal–metal bonds in GaSe and InSe had the right sign and were 33% too small, but are too few for a test. No shift at a vacancy or a hydride was checked. The methods share their atoms, so they can agree on a difference that is only the sample's scatter."], "members": [{"member": "In:Ga:Zn = 2:1:3, cooled at 10 K/ps", "note": "Over 7 values, with a standard error of about 0.03.", "r²SCAN": -0.39, "LAK": -0.39, "HSE06": -0.35}, {"member": "In:Ga:Zn = 5:1:3, cooled at 10 K/ps", "note": "Over 6 values, with a standard error of about 0.04.", "r²SCAN": -0.47, "LAK": -0.46, "HSE06": -0.44}], "agreement": {"margin": 0.05, "all methods": {"on_each_member's_sign": {"agree": 2, "disagree": 0}, "on_each_pair's_order": {"agree": 1, "disagree": 0}}, "LAK against r²SCAN": {"on_each_member's_sign": {"agree": 2, "disagree": 0}, "on_each_pair's_order": {"agree": 1, "disagree": 0}, "mean_difference": 0.005, "mean_absolute_difference_as_percent_of_the_mean_size": 1.2, "mean_absolute_difference_in_changes_between_members_as_percent_of_their_mean_size": 12.5}, "HSE06 against r²SCAN": {"on_each_member's_sign": {"agree": 2, "disagree": 0}, "on_each_pair's_order": {"agree": 1, "disagree": 0}, "mean_difference": 0.035, "mean_absolute_difference_as_percent_of_the_mean_size": 8.1, "mean_absolute_difference_in_changes_between_members_as_percent_of_their_mean_size": 12.5}}}]}